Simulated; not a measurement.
{"formula": "La4CSeS2", "space_group": "P2/m", "property": "optical response and colour of a metal", "method": {"name": "r²SCAN+rVV10", "program": "dft", "known_error": "In our tests on 21 metals, its reflectance near 633 nm missed the measured one by 4 percentage points in the median, but by 19 to 28 in copper, TiN and AuAl₂, and in an earlier test by 38 in VN."}, "notes": ["The spectrum is that of independent particles, without local fields or spin–orbit coupling. The free electrons' damping isn't calculated, but taken as 0.1 eV. The transitions between bands are smeared by 0.1 eV, and their lifetimes, which would smooth peaks and dips, are left out.", "A reflectance is a flat surface's at normal incidence, and the colour is that of its mirror reflection in daylight. They and ε are means over polarisations. The film is free-standing and has that mean ε, and the sunlight is AM1.5G. The sphere is far smaller than the wavelength, and a value for a range is a mean over photon energy. The dip is the lowest clear local minimum from 390 to 750 nm, and its place is only rough.", "r²SCAN+rVV10 misplaces the f levels of La, so the transitions from or to them are unreliable.", "The lowest plasmon is taken as the first energy at which ε₁ rises through zero with an ε₂ under 2, or under 5 if that zero is sharp. The strongest peak of energy loss can lie far higher. Over 8 eV ε₁ often grazes zero, so the plasmon can be many eV wide, and another zero could have counted. Its energy hasn't been tested against measurement."], "structure": {"cell": {"a": 7.139, "b": 4.096, "c": 7.267, "beta": 108.96}, "sites": [["La", "2m", 0.2412, 0, 0.7738], ["La", "2n", 0.2266, 0.5, 0.2206], ["C", "1a", 0, 0, 0], ["Se", "1f", 0, 0.5, 0.5], ["S", "1e", 0.5, 0.5, 0], ["S", "1g", 0.5, 0, 0.5]], "relaxed_in": "r²SCAN+rVV10", "starting_structure": "a calculated one from the Alexandria database"}, "values": {"unscreened_plasma_energy_of_free_electrons_eV": 3.14, "least_unscreened_plasma_energy_over_polarisations_eV": 2.89, "polarisation_of_plasmon_and_onset": "in the direction in which the crystal conducts best", "lowest_plasmon_eV": 11.72, "interband_onset_eV": null, "reflectance_percent": {"450 nm": 18, "550 nm": 15, "633 nm": 22, "650 nm": 24}, "permittivity_at_633_nm": {"ε1": 1.3, "ε2": 3.9}, "dip_in_reflectance": {"wavelength_nm": 550, "reflectance_percent": 15}, "interband_ε2": {"0.5 eV": 33, "0.75 eV": 12, "1 eV": 7.5, "1.25 eV": 3.9, "1.5 eV": 4.0, "2 eV": 3.6, "3 eV": 3.1, "5 eV": 5.8}, "colour_CIELAB": {"L*": 48, "a*": 8, "b*": -3, "C*": 8}, "sunlight_absorbed_by_an_opaque_piece_percent": 62, "daylight_through_a_10_nm_film_percent": 72, "width_of_hyperbolic_range_eV": 0.0, "absorption_of_a_small_sphere_in_water_um2_per_um3": {"400 to 700 nm": 15, "700 to 1350 nm": 20}, "mean_interband_ε2_from_800_to_2500_nm": 9.0}, "ground_state": {"method": "r²SCAN+rVV10", "program": "dft", "energy_above_hull_meV_per_atom": 38, "magnetic_order": "none"}, "notes_on_the_results": {"notes": ["The free electrons' plasma energy is 3.14 eV (3.4 at 8° from a, 3.1 along b and 2.9 nearly perpendicular to the ab plane). The plasmon is given for light polarised in the direction in which the crystal conducts best. That polarisation's ε₁ first rises through zero at 1.49 eV, but with an ε₂ of 3.7 that is too damped to count as a plasmon. With such a loss a zero counts only if its width is under a fifth of its energy, and this one's width is 0.54 eV. The lowest zero that is sharp, or has little loss, is the plasmon at 11.72 eV.", "Up to 8 eV, the mean ε₂ of the transitions between bands has local peaks of 4.7 at 1.7 eV and 9.1 at 5.7 eV. For light polarised in the direction in which the crystal conducts best, the ε₂ of the transitions between bands is already over 1 at 0.3 eV, the lowest energy that is looked at, so no onset is given. A clear window, in which it stays under 1 just above the plasmon, is looked for only where the plasmon lies under 5 eV.", "At 633 nm, depending on the polarisation, the reflectance runs from 20 to 24%, a contrast of 4 points.", "Between 0.5 and 5 eV, a small sphere of it in water absorbs with its most prominent peak at 1.32 eV, where its cross-section for each volume is 36 μm² per μm³ and ε is −3.2 + 3.3i for the polarisation that absorbs most. The sphere's plasmon needs ε₁ near −3.5 and a small ε₂.", "From 6.74 eV to 6.95 eV, ε₁ is negative for one polarisation and positive for another, and that is the widest of several such stretches. But to count as hyperbolic it has to be larger in size than ε₂ in both, and no such range is 0.05 eV wide. Within that stretch it comes nearest at 6.83 eV, where ε is −1.2 + 9.1i at 23° from a and 1.1 + 8.5i at 42° from c."]}, "run_times": {"this_property": ["r²SCAN+rVV10 single point with independent-particle optics (8 atoms, 324 k-points, 143 bands, k·p interpolation between the k-points): 58 s on 16 vCPUs (AMD EPYC)."]}}